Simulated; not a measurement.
{"formula": "C12S2Cl10", "space_group": "C2/c", "property": "refractive index and optical absorption", "method": {"name": "r²SCAN+rVV10 by independent particles, moved to HSE06's gap, without excitons, local fields, phonons or spin–orbit coupling", "program": "dft", "known_error": "In our tests on three crystals of molecules or rare-gas atoms the refractive index was 6 to 9% too high, partly because their relaxed cells are denser than the measured ones."}, "notes": ["Local fields, which are strong in a molecule or a molecular ion, would lower the index most along its bonds, and can halve the birefringence.", "The onsets rest on HSE06's gap, which is too narrow in such crystals, and leave out excitons, which lower a real edge and so take back much of that error, or reverse it. In our two tests, that gap lay 0.3 and 0.4 eV above the measured edge of absorption.", "Coordinates of k are in the reciprocal axes of the conventional cell.", "The remaining notes are on the crystal's structure and ground state.", "In a crystal of molecules, the gap in r²SCAN+rVV10 was typically 35 to 45% narrower than by G₀W₀ in our tests."], "values": {"refractive_index_at_long_wavelengths": 1.95, "electronic_permittivity": 3.81, "refractive_index_at_589_nm": 2.02, "refractive_index_at_589_nm_by_polarisation": {"nearly perpendicular to the ab plane": 1.74, "along b": 2.14, "at 9° from a": 2.16}, "birefringence_at_long_wavelengths": 0.364, "birefringence_at_589_nm": 0.42, "abbe_number": 17, "onset_of_direct_absorption_at_1_per_μm_eV": 3.64, "onset_above_band_gap_eV": 0.12, "onset_of_direct_absorption_at_10_per_μm_eV": 3.71, "direct_absorption_at_589_nm_per_μm": 0, "efficiency_of_an_ideal_solar_cell_0.5_μm_thick_by_direct_absorption_percent": 0.7}, "structure": {"cell": {"a": 15.091, "b": 8.615, "c": 14.062, "beta": 110.72}, "sites": [["C", "8f", 0.0785, 0.1698, 0.3738], ["C", "8f", 0.1052, 0.3212, 0.3588], ["C", "8f", 0.1411, 0.0455, 0.3856], ["C", "8f", 0.1979, 0.3474, 0.3617], ["C", "8f", 0.2328, 0.0734, 0.3867], ["C", "8f", 0.2385, 0.2755, 0.6253], ["S", "8f", 0.021, 0.4737, 0.3284], ["Cl", "8f", 0.0322, 0.1328, 0.1231], ["Cl", "8f", 0.1053, 0.1408, 0.8933], ["Cl", "8f", 0.1265, 0.2416, 0.6243], ["Cl", "8f", 0.1888, 0.4235, 0.0948], ["Cl", "8f", 0.2344, 0.4675, 0.8503]], "relaxed_in": "r²SCAN+rVV10", "starting_structure": "a measured one from the Crystallography Open Database"}, "ground_state": {"method": "r²SCAN+rVV10", "program": "dft", "energy_above_hull_meV_per_atom": 123, "magnetic_order": "none"}, "notes_on_the_results": {"notes": ["Every transition is moved up by 0.84 eV, which makes the least direct gap 3.64 eV, as in HSE06. The band gap in HSE06 is 3.52 eV, and without phonons nothing is absorbed between the two.", "The transition across r²SCAN+rVV10's least direct gap, at the zone-boundary point k = (1, 0, 0), is weak: its Kane energy 2|p|²/m is 0.20 eV, as a mean over polarisations. The first transition at that point whose mean Kane energy is 1 eV or more lies 1.23 eV higher. But absorption is strong just above that gap, so the transition across the least direct gap doesn't describe the edge.", "Some polarisation reaches 1 per μm at 3.64 eV, and at 3.84 eV all of them do, a spread of 0.20 eV. The first polarisation lies at 37° from a and the last along b, 90° apart.", "Up to 11 eV, the mean ε₂, smoothed by 0.1 eV, has peaks of 2.0 at 4.2 eV, 6.7 at 5.2 eV, 1.5 at 6.3 eV and 2.0 at 7.3 eV.", "The remaining notes are on the crystal's structure and ground state.", "Its volume ends 5% smaller than in the measured structure from which it began. The calculation leaves out thermal and zero-point expansion."]}, "run_times": {"this_property": ["HSE06 single point with band energies (48 atoms, 15 k-points, bands at 7 k-points): 75 s on 32 vCPUs (Intel Xeon).", "r²SCAN+rVV10 single point with independent-particle optics (48 atoms, 24 k-points, 12-point k-mesh for the optics, 299 bands, k·p interpolation between the k-points): 71 s on 16 vCPUs (Intel Xeon).", "r²SCAN+rVV10 single point with independent-particle optics (48 atoms, 24 k-points, 1 k-point for the optics, 82 empty bands): 44 s on 16 vCPUs (Intel Xeon).", "Together these used 71 vCPU-minutes."]}}